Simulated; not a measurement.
{"molecule": "NiCl(OH)", "what": "How chloro(hydroxo)nickel ionises, takes up an electron and breaks into ions, in the gas", "formula": "HClNiO", "ligands": {"OH": "hydroxo"}, "about": "Each species is calculated as one molecule in vacuum, in its lowest form found. Molecules are chosen to fill series, and some have never been made.", "series": ["The ions of MCl(OH), in the gas", "The ions of Ni(OH)X, in the gas", "The ions of NiClX, in the gas", "The ions of NiCl₂₋ₙ(OH)ₙ, in the gas", "Ions by the loss of Cl from MCl(OH), in the gas", "Ions by the loss of X from Ni(OH)X, in the gas", "Ions by the loss of Cl from NiClX, in the gas", "Ions by the loss of OH from MCl(OH), in the gas", "Ions by the loss of OH from Ni(OH)X, in the gas", "Ions by the loss of X from NiClX, in the gas"], "method": {"program": "PySCF 2.15.1, with density fitting. Our own code converges most of its orbitals, by direct minimisation, moves the atoms, and does some of its sums in a faster order.", "structures": "Relaxed in ωB97X-D3(BJ) and def2-TZVP (def2-SVP on C and H past 12 atoms), with core potentials beyond Kr, and with diffuse s and p functions for an anion. Differences of its forces gave the harmonic vibrations. Hirshfeld's charges and spins rest on spherical, spin-restricted Hartree–Fock atoms in their ground configurations, with fractional fillings.", "search": "A neutral's shapes, conformers and spins were searched with the learned potential OrbMol-v2, and then with DFT. Each ion was relaxed in its likely spins, first in def2-SVP, from the neutral's structure, from forms that the potential proposed and, with up to 8 atoms, from stretched and bent ones. It's the lowest form that any start reached, even if its bonds changed. Other isomers weren't searched for, and may lie lower.", "energies": "Differences of single points on those structures, with all electrons and scalar relativity (X2C), in x2c-TZVPPall with diffuse s, p and d functions (on H, x2c-TZVPall with a diffuse s). Each electronic state is the lowest found in ωB97X-D3(BJ), and the other methods start from it. Open shells are unrestricted, and so is a singlet where that was found to lower it. The main method is ωB97M-V, whose VV10 term is added after convergence, and B2GP-PLYP is a double hybrid. Each species has the spin that is lowest in ωB97M-V, unless all three other functionals put another lower. PBE0, and r²SCAN more so, tend to spread a hole or an extra electron too widely, which makes such ions too stable. An anion counts only if it holds its electron, in ωB97M-V and at its own structure, since the energy of one that doesn't depends on the basis.", "CCSD(T)": "On BHandHLYP's determinant of the same state, in x2c-QZVPPall with diffuse s to f functions (on H, x2c-TZVPPall with diffuse s and p). The empty orbitals are cut to the natural ones with fillings over about 10⁻⁴, and MP2 adds the rest. The valence is correlated, with the outer core of groups 1 to 12 and the filled d shell of groups 13 and 14. It isn't extrapolated to a complete basis.", "shared_terms": "Every method's value includes the same spin–orbit shift, from two-component X2C with Boettger's screening, in a split-valence basis, with 30% exact and 70% non-collinear Slater exchange, whose spin part is scaled where a transition metal's spin would otherwise change. In tests that scaling itself lowered a state by up to 0.14 eV (2% of an ionisation energy), and which states had it isn't recorded. The shift can also miss much of a degenerate level's lowering, which matters most in small radicals of heavy metals. Adiabatic values and thresholds are for 0 K, with the same unscaled zero-point energies. Vertical ones have none. An affinity is positive where the anion lies below the neutral.", "neutrals_whose_search_was_refined_in_PBE0-D3(BJ)_in_dft": ["NiCl", "OH"]}, "checks_against_measurements": ["On 24 measured vertical ionisation energies of transition metals' compounds (d⁰ and d¹⁰ halides and oxides, metallocenes and two carbonyls), ωB97M-V is off by a mean of 0.22 eV (2.3%), which passes the limit of 5% that was set beforehand, as do its trends. It had no case like this one, so this counts as unchecked.", "On 23 measured adiabatic ionisation energies of transition metals' compounds (small oxides, carbonyls, Cp compounds and three monofluorides), ωB97M-V is off by a mean of 0.22 eV (2.9%), which passes the limit of 5% that was set beforehand, as do its trends. It had no case like this one, so this counts as unchecked.", "On 36 measured adiabatic electron affinities of transition metals' compounds (mostly oxides and carbonyls, with only two halides), ωB97M-V is off by a mean of 0.20 eV (9.8%), which passes the limit of 12% that was set beforehand, as do its trends. It had no case like this one, so this counts as unchecked.", "On 14 measured vertical detachment energies (two thirds of them of metal halides' closed-shell anions), ωB97M-V is off by a mean of 0.13 eV (2.7%), but that is too few to judge. It gave no value for 1 more. Its mean signed error is -2.0%, and its largest is 0.22 eV. Its differences between related molecules are 17% off, and 5 of the 5 that are clearly not zero have the right sign. The other methods' mean errors are PBE0-D3(BJ) 11.1% on 14, r²SCAN-D4 15.0% on 14, B2GP-PLYP-D3(BJ) 5.4% on 14, CCSD(T) 1.2% on 14.", "On 16 measured thresholds of dissociative ionisation (of halomethanes, three hydrides and three carbonyls), ωB97M-V is off by a mean of 0.25 eV (2.1%), which passes the limit of 3% that was set beforehand, as do its trends. It had no case like this one, so this counts as unchecked.", "Vertical affinities and the other thresholds have no check of their own."], "check_of_the_search": "120 of these molecules, of up to 25 atoms, were drawn at random and calculated again from other starts, with twice the search. Of 63 main-group ones, 59 kept their ionisation energies and adiabatic affinity within 0.05 eV (about 0.5% of an ionisation energy), and in 1 a value changed by over 0.2 eV or only one search found the ion. Of 57 with a transition metal, 54 kept their ionisation energies and adiabatic affinity within 0.05 eV (about 0.5% of an ionisation energy), and in none a value changed by over 0.2 eV or only one search found the ion.", "check_in_a_second_code": "Psi4 1.11 repeated ωB97M-V's single points for 56 small molecules drawn at random, from its own first guess and with no search for the electronic state. Of 99 adiabatic ionisation energies and affinities, 88 agree within 0.02 eV (about 0.2% of an ionisation energy, or 1% of an affinity), and 9 differ by over 0.1 eV. In 8 of those Psi4's total energies are the higher, as they would be if it stopped in a higher state. The median difference is 0.3 meV. ", "doubts": ["Some of these results are doubtful; see the notes after them."], "ionisation": {"vertical_ionisation_energy": {"eV": {"ωB97M-V": 10.99, "PBE0-D3(BJ)": 10.63, "r²SCAN-D4": 10.33, "B2GP-PLYP-D3(BJ)": 11.3, "CCSD(T)": 11.1}, "agreement": "They agree on its sign, and span 0.97 eV (9% of ωB97M-V's).", "of_which_eV": {"spin–orbit": 0.0}}, "adiabatic_ionisation_energy": {"eV": {"ωB97M-V": 10.92, "PBE0-D3(BJ)": 10.6, "r²SCAN-D4": 10.29, "B2GP-PLYP-D3(BJ)": 11.15, "CCSD(T)": 11.05}, "agreement": "They agree on its sign, and span 0.86 eV (8% of ωB97M-V's).", "of_which_eV": {"zero-point": -0.02, "spin–orbit": 0.01}}, "the_ion's_relaxation_from_the_neutral's_structure_in_ωB97M-V_eV": -0.05, "the_orbital_that_is_emptied_in_ωB97M-V": {"percent_on": {"Ni 3d": 78, "Ni 4s": 14, "Cl 3p": 5}, "rms_radius_Å": 1.0, "without_that_electron_it_is_a": "quartet"}}, "attachment": {"vertical_electron_affinity": {"eV": {"ωB97M-V": 2.02, "PBE0-D3(BJ)": 1.94, "r²SCAN-D4": 1.87, "B2GP-PLYP-D3(BJ)": 2.56, "CCSD(T)": 2.2}, "agreement": "They agree on its sign, and span 0.69 eV (34% of ωB97M-V's).", "of_which_eV": {"spin–orbit": 0.0}}, "adiabatic_electron_affinity": {"eV": {"ωB97M-V": 2.25, "PBE0-D3(BJ)": 2.14, "r²SCAN-D4": 2.05, "B2GP-PLYP-D3(BJ)": 2.76, "CCSD(T)": 2.38}, "agreement": "They agree on its sign, and span 0.71 eV (32% of ωB97M-V's).", "of_which_eV": {"zero-point": 0.01, "spin–orbit": 0.0}}, "anion's_vertical_detachment_energy": {"eV": {"ωB97M-V": 2.44, "PBE0-D3(BJ)": 2.35, "r²SCAN-D4": 2.29, "B2GP-PLYP-D3(BJ)": 2.91, "CCSD(T)": 2.61}, "agreement": "They agree on its sign, and span 0.62 eV (25% of ωB97M-V's).", "of_which_eV": {"spin–orbit": 0.0}}, "the_ion's_relaxation_from_the_neutral's_structure_in_ωB97M-V_eV": -0.22, "the_extra_electron's_orbital_in_the_relaxed_anion_in_ωB97M-V": {"percent_on": {"Ni 3d": 81, "Ni 4s": 14}, "rms_radius_Å": 1.1, "without_that_electron_it_is_a": "triplet"}}, "breaking": {"a_threshold_is": "The least energy that an electron has to bring, for two parts at rest in their lowest forms. An ion can appear later than that, since no barrier or rate of breaking is calculated, and attachment happens only at the molecule's resonances, which aren't calculated either. A negative threshold means that the step gives out energy. To break a bond into neutrals or an ion pair, an electron usually has to excite the molecule first, which can take several eV more than the energy given. Only the breaks that are listed were calculated, and another, such as one within a ligand or the loss of H2 or HX, may need less.", "breaks": [{"parts": [{"species": "Ni(OH)", "name": "hydroxonickel", "spins": {"Ni(OH)": "doublet", "Ni(OH)⁺": "triplet", "Ni(OH)⁻": "triplet"}, "in_ωB97M-V_eV": {"adiabatic ionisation energy": 8.36, "adiabatic electron affinity": 0.98}}, {"species": "Cl", "name": "chlorine atom", "spins": {"Cl": "doublet", "Cl⁺": "triplet", "Cl⁻": "singlet"}, "in_ωB97M-V_eV": {"adiabatic ionisation energy": 12.99, "adiabatic electron affinity": 3.59}}], "thresholds": [{"bond dissociation energy at 0 K": "NiCl(OH) → Ni(OH) + Cl", "eV": {"ωB97M-V": 4.19, "PBE0-D3(BJ)": 4.26, "r²SCAN-D4": 4.47, "B2GP-PLYP-D3(BJ)": 4.52, "CCSD(T)": 4.28}, "agreement": "They agree on its sign, and span 0.33 eV (8% of ωB97M-V's).", "of_which_eV": {"zero-point": -0.04, "spin–orbit": -0.04}}, {"dissociative ionisation": "e⁻ + NiCl(OH) → Ni(OH)⁺ + Cl + 2 e⁻", "eV": {"ωB97M-V": 12.55, "PBE0-D3(BJ)": 12.56, "r²SCAN-D4": 12.78, "B2GP-PLYP-D3(BJ)": 12.58, "CCSD(T)": 12.63}, "agreement": "They agree on its sign, and span 0.23 eV (2% of ωB97M-V's).", "of_which_eV": {"zero-point": -0.04, "spin–orbit": -0.04}, "dissociation_energy_of_NiCl(OH)⁺_into_these_in_ωB97M-V_eV": 1.63}, {"dissociative ionisation": "e⁻ + NiCl(OH) → Ni(OH) + Cl⁺ + 2 e⁻", "eV": {"ωB97M-V": 17.18, "PBE0-D3(BJ)": 17.23, "r²SCAN-D4": 17.5, "B2GP-PLYP-D3(BJ)": 17.4, "CCSD(T)": 17.18}, "agreement": "They agree on its sign, and span 0.32 eV (2% of ωB97M-V's).", "of_which_eV": {"zero-point": -0.04, "spin–orbit": -0.02}, "dissociation_energy_of_NiCl(OH)⁺_into_these_in_ωB97M-V_eV": 6.27}, {"dissociative attachment": "e⁻ + NiCl(OH) → Ni(OH)⁻ + Cl", "eV": {"ωB97M-V": 3.21, "PBE0-D3(BJ)": 3.17, "r²SCAN-D4": 3.3, "B2GP-PLYP-D3(BJ)": 3.34, "CCSD(T)": 3.2}, "agreement": "They agree on its sign, and span 0.17 eV (5% of ωB97M-V's).", "of_which_eV": {"zero-point": -0.06, "spin–orbit": -0.04}, "dissociation_energy_of_NiCl(OH)⁻_into_these_in_ωB97M-V_eV": 5.46}, {"dissociative attachment": "e⁻ + NiCl(OH) → Ni(OH) + Cl⁻", "eV": {"ωB97M-V": 0.61, "PBE0-D3(BJ)": 0.74, "r²SCAN-D4": 0.9, "B2GP-PLYP-D3(BJ)": 1.01, "CCSD(T)": 0.76}, "agreement": "They agree on its sign, and span 0.40 eV (66% of ωB97M-V's).", "of_which_eV": {"zero-point": -0.04, "spin–orbit": 0.0}, "dissociation_energy_of_NiCl(OH)⁻_into_these_in_ωB97M-V_eV": 2.86}, {"ion pair": "e⁻ + NiCl(OH) → Ni(OH)⁺ + Cl⁻ + e⁻", "eV": {"ωB97M-V": 8.96, "PBE0-D3(BJ)": 9.04, "r²SCAN-D4": 9.21, "B2GP-PLYP-D3(BJ)": 9.07, "CCSD(T)": 9.11}, "agreement": "They agree on its sign, and span 0.25 eV (3% of ωB97M-V's).", "of_which_eV": {"zero-point": -0.04, "spin–orbit": 0.0}}]}, {"parts": [{"species": "NiCl", "name": "nickel monochloride", "spins": {"NiCl": "doublet", "NiCl⁺": "triplet", "NiCl⁻": "triplet"}, "in_ωB97M-V_eV": {"adiabatic ionisation energy": 9.22, "adiabatic electron affinity": 1.34}}, {"species": "OH", "name": "hydroxyl radical", "spins": {"OH": "doublet", "OH⁺": "triplet", "OH⁻": "singlet"}, "in_ωB97M-V_eV": {"adiabatic ionisation energy": 12.98, "adiabatic electron affinity": 1.7}}], "thresholds": [{"bond dissociation energy at 0 K": "NiCl(OH) → NiCl + OH", "eV": {"ωB97M-V": 3.64, "PBE0-D3(BJ)": 3.74, "r²SCAN-D4": 4.1, "B2GP-PLYP-D3(BJ)": 4.24, "CCSD(T)": 3.94}, "agreement": "They agree on its sign, and span 0.60 eV (16% of ωB97M-V's).", "of_which_eV": {"zero-point": -0.11, "spin–orbit": -0.03}}, {"dissociative ionisation": "e⁻ + NiCl(OH) → NiCl⁺ + OH + 2 e⁻", "eV": {"ωB97M-V": 12.85, "PBE0-D3(BJ)": 12.79, "r²SCAN-D4": 12.91, "B2GP-PLYP-D3(BJ)": 12.94, "CCSD(T)": 13.11}, "agreement": "They agree on its sign, and span 0.32 eV (2% of ωB97M-V's).", "of_which_eV": {"zero-point": -0.1, "spin–orbit": 0.0}, "dissociation_energy_of_NiCl(OH)⁺_into_these_in_ωB97M-V_eV": 1.94}, {"dissociative ionisation": "e⁻ + NiCl(OH) → NiCl + OH⁺ + 2 e⁻", "eV": {"ωB97M-V": 16.61, "PBE0-D3(BJ)": 16.7, "r²SCAN-D4": 17.09, "B2GP-PLYP-D3(BJ)": 17.17, "CCSD(T)": 16.86}, "agreement": "They agree on its sign, and span 0.56 eV (3% of ωB97M-V's).", "of_which_eV": {"zero-point": -0.15, "spin–orbit": -0.03}, "dissociation_energy_of_NiCl(OH)⁺_into_these_in_ωB97M-V_eV": 5.7}, {"dissociative attachment": "e⁻ + NiCl(OH) → NiCl⁻ + OH", "eV": {"ωB97M-V": 2.3, "PBE0-D3(BJ)": 2.3, "r²SCAN-D4": 2.46, "B2GP-PLYP-D3(BJ)": 2.56, "CCSD(T)": 2.54}, "agreement": "They agree on its sign, and span 0.26 eV (11% of ωB97M-V's).", "of_which_eV": {"zero-point": -0.12, "spin–orbit": -0.01}, "dissociation_energy_of_NiCl(OH)⁻_into_these_in_ωB97M-V_eV": 4.55}, {"dissociative attachment": "e⁻ + NiCl(OH) → NiCl + OH⁻", "eV": {"ωB97M-V": 1.93, "PBE0-D3(BJ)": 2.16, "r²SCAN-D4": 2.48, "B2GP-PLYP-D3(BJ)": 2.5, "CCSD(T)": 2.16}, "agreement": "They agree on its sign, and span 0.57 eV (30% of ωB97M-V's).", "of_which_eV": {"zero-point": -0.11, "spin–orbit": -0.03}, "dissociation_energy_of_NiCl(OH)⁻_into_these_in_ωB97M-V_eV": 4.18}, {"ion pair": "e⁻ + NiCl(OH) → NiCl⁺ + OH⁻ + e⁻", "eV": {"ωB97M-V": 11.15, "PBE0-D3(BJ)": 11.21, "r²SCAN-D4": 11.3, "B2GP-PLYP-D3(BJ)": 11.2, "CCSD(T)": 11.33}, "agreement": "They agree on its sign, and span 0.18 eV (2% of ωB97M-V's).", "of_which_eV": {"zero-point": -0.1, "spin–orbit": 0.0}}]}], "notes": ["In ωB97M-V the lowest dissociative ionisation here is e⁻ + NiCl(OH) → Ni(OH)⁺ + Cl + 2 e⁻, at 12.55 eV. It's the lowest in the other methods too.", "In ωB97M-V the lowest dissociative attachment here is e⁻ + NiCl(OH) → Ni(OH) + Cl⁻, at 0.61 eV. It's the lowest in the other methods too."]}, "structures": [{"species": "NiCl(OH)", "spin": "triplet", "⟨S²⟩_in_ωB97M-V": 2.01, "spins_relaxed": ["singlet", "triplet"], "starts_relaxed": {"by the learned potential": 30, "by DFT": 11}, "in_ωB97X-D3(BJ)": {"parts": [{"part": "Ni", "count": 1, "Hirshfeld_charge_e": 0.44, "Hirshfeld_spin": 1.62}, {"part": "Cl", "count": 1, "distances_Å": {"Ni–Cl": 2.079}, "Hirshfeld_charge_e": -0.25, "Hirshfeld_spin": 0.13}, {"part": "OH", "count": 1, "distances_Å": {"Ni–O": 1.72}, "Hirshfeld_charge_e": -0.19, "Hirshfeld_spin": 0.25}], "angles_degrees": {"Cl–Ni–O": [174]}, "zero_point_energy_eV": 0.364, "harmonic_wavenumbers_cm⁻¹": "114 161 396 490 764 3944", "atoms_Å": "Ni 0.000 0.000 0.000; Cl -1.762 1.090 -0.173; O 1.368 -1.008 0.262; H 1.499 -1.778 0.816"}}, {"species": "NiCl(OH)⁺", "spin": "quartet", "⟨S²⟩_in_ωB97M-V": 3.77, "spins_relaxed": ["doublet", "quartet"], "electronic_energies_of_other_low_spins_over_this_one_eV": {"doublet": {"ωB97M-V": 0.19, "PBE0-D3(BJ)": 0.3, "r²SCAN-D4": 0.45, "B2GP-PLYP-D3(BJ)": 0.04, "note": "This is a mixture of spins (⟨S²⟩ is 1.76 in ωB97M-V), so the pure doublet's gap may differ much."}}, "starts_relaxed": {"by the learned potential": 40, "by DFT": 10}, "in_ωB97X-D3(BJ)": {"parts": [{"part": "Ni", "count": 1, "Hirshfeld_charge_e": 0.71, "Hirshfeld_spin": 1.77}, {"part": "Cl", "count": 1, "distances_Å": {"Ni–Cl": 2.046}, "Hirshfeld_charge_e": 0.2, "Hirshfeld_spin": 0.65}, {"part": "OH", "count": 1, "distances_Å": {"Ni–O": 1.683}, "Hirshfeld_charge_e": 0.09, "Hirshfeld_spin": 0.58}], "angles_degrees": {"Cl–Ni–O": [168]}, "zero_point_energy_eV": 0.341, "harmonic_wavenumbers_cm⁻¹": "80 97 345 519 690 3764", "atoms_Å": "Ni 0.000 0.000 0.000; Cl -1.616 1.215 -0.312; O 1.490 -0.782 0.013; H 1.911 -1.517 0.489"}}, {"species": "NiCl(OH)⁻", "spin": "doublet", "⟨S²⟩_in_ωB97M-V": 0.76, "spins_relaxed": ["doublet", "quartet"], "starts_relaxed": {"by the learned potential": 22, "by DFT": 6}, "in_ωB97X-D3(BJ)": {"parts": [{"part": "Ni", "count": 1, "Hirshfeld_charge_e": -0.11, "Hirshfeld_spin": 0.93}, {"part": "Cl", "count": 1, "distances_Å": {"Ni–Cl": 2.164}, "Hirshfeld_charge_e": -0.47, "Hirshfeld_spin": 0.03}, {"part": "OH", "count": 1, "distances_Å": {"Ni–O": 1.825}, "Hirshfeld_charge_e": -0.41, "Hirshfeld_spin": 0.05}], "angles_degrees": {"Cl–Ni–O": [178]}, "zero_point_energy_eV": 0.353, "harmonic_wavenumbers_cm⁻¹": "109 150 324 575 679 3860", "atoms_Å": "Ni 0.000 0.000 0.000; Cl -1.761 1.142 -0.525; O 1.511 -0.908 0.472; H 1.456 -1.813 0.153"}}], "notes_on_the_results": {"doubts": ["In the reference determinant of CCSD(T), Ni(OH) is a mixture of spins (⟨S²⟩ is 1.36, against 0.75 for a pure doublet), which makes CCSD(T) and B2GP-PLYP-D3(BJ) less sure.", "In B2GP-PLYP-D3(BJ), Ni(OH) slid away from the electronic state that it started in.", "The methods disagree on the spin of Ni(OH)⁻: the singlet is lower in B2GP-PLYP-D3(BJ), by up to 0.42 eV. The relaxed Ni(OH)⁻ is taken as the triplet in every method.", "In the reference determinant of B2GP-PLYP-D3(BJ), NiCl is a mixture of spins (⟨S²⟩ is 1.59, against 0.75 for a pure doublet), which makes B2GP-PLYP-D3(BJ) less sure.", "In ωB97M-V and B2GP-PLYP-D3(BJ), NiCl slid away from the electronic state that it started in.", "The methods disagree on the spin of NiCl⁻: the singlet is lower in B2GP-PLYP-D3(BJ), by up to 0.49 eV. The relaxed NiCl⁻ is taken as the triplet in every method.", "In B2GP-PLYP-D3(BJ), NiCl(OH)⁺ at the neutral's structure slid away from the electronic state that it started in."]}, "run_times": ["search over shapes, conformers and spins, with the learned potential OrbMol-v2, 2 runs (3 to 4 atoms): 11 to 20 s each on 4 vCPUs (AMD EPYC).", "ωB97X-D3(BJ) relaxations of a neutral species, with its vibrations, and its single points in four functionals and with spin–orbit coupling, and its ions at that structure, its Hartree–Fock orbitals and its dipole in small fields, in PySCF, 5 runs (1 to 4 atoms): 20 to 859 s each on 4 vCPUs (AMD EPYC).", "CCSD(T) in a quadruple-zeta basis, in PySCF, 12 runs (2 to 4 atoms): 109 to 498 s each on 8 vCPUs (AMD EPYC, Intel Xeon).", "search over the ions' shapes, conformers and spins, with the learned potential OrbMol-v2, 2 runs (3 to 4 atoms): 18 to 27 s each on 4 vCPUs (AMD EPYC).", "ωB97X-D3(BJ) relaxations of a cation, with its vibrations, and its single points in four functionals and with spin–orbit coupling, in PySCF, 5 runs (1 to 4 atoms): 14 to 949 s each on 4 vCPUs (AMD EPYC).", "ωB97X-D3(BJ) relaxations of an anion, with its vibrations, and its single points in four functionals and with spin–orbit coupling, in PySCF, 5 runs (1 to 4 atoms): 13 to 561 s each on 4 vCPUs (AMD EPYC).", "CCSD(T) in a quadruple-zeta basis, in PySCF, 6 runs (1 to 2 atoms): 6 to 10 s each on 4 vCPUs (AMD EPYC)."]}